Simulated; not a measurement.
{"title": "Br* + H* → HBr(g), at the two atoms of one dimer (Si–Br and Si–H) on otherwise Cl-covered Si(001)-2×1", "sort": "recombinative desorption", "process": "epitaxy on Si from the vapour, or its doping, pretreatment or contamination", "equation": "Br* + H* → HBr(g)", "surface": "Cl-covered Si(001)-2×1: rows of dimers, eight to a cell. Each dangling bond bears Cl, except at the reacting site. The site is the two atoms of one dimer (Si and Si), of which the first bears Br and the second H. In the equation, * marks a group on the surface.", "series": [{"series": "recombinative desorption, as the reaction changes (crystal: Si; face: (001)-2×1; cover of the other sites: Cl; site: the two atoms of one dimer)", "what_changes": "the reaction", "here": "Br* + H* → HBr(g), at the two atoms of one dimer (Si–Br and Si–H)"}, {"series": "recombinative desorption, as the cover of the other sites changes (reaction: Br* + H* → HBr(g); crystal: Si; face: (001)-2×1; at the two atoms of one dimer (Si–Br and Si–H))", "what_changes": "the cover of the other sites", "here": "Cl"}, {"series": "recombinative desorption, as the crystal changes (reaction: Br* + H* → HBr(g); face: (001)-2×1; cover of the other sites: Cl; site: the two atoms of one dimer)", "what_changes": "the crystal", "here": "Si, at the two atoms of one dimer (Si–Br and Si–H)"}, {"series": "recombinative desorption, as the face changes (reaction: Br* + H* → HBr(g); crystal: Si; cover of the other sites: Cl)", "what_changes": "the face", "here": "(001)-2×1, at the two atoms of one dimer (Si–Br and Si–H)"}, {"series": "recombinative desorption, as the site's atoms change (reaction: Br* + H* → HBr(g); crystal: Si; face: (001)-2×1; cover of the other sites: Cl; site: the two atoms of one dimer)", "what_changes": "the site's atoms", "here": "at the two atoms of one dimer (Si–Br and Si–H)"}], "method": {"slab": "The slab has 7 atomic layers, and was built at the bulk's r²SCAN+rVV10 lattice constants. Its lowest two layers are held, as is the underside's ending of H. The top's reconstruction and cover were chosen, and weren't tested against others. For this record DFT relaxed all but the 64 held atoms of the slab's 160 (Si₁₁₂H₃₃BrCl₁₄), in a periodic cell of 15.37 by 15.37 Å at 90° (2.36 nm²) that is 25 Å high. Any DFT that went into making the slab beforehand, as for its lattice constants, was done in our DFT code, another plane-wave PAW code.", "dft": "Plane-wave PAW DFT in VASP 6.6.1, with a cutoff of 500 eV, the single k-point (0.25, 0.25), Gaussian smearing of 0.02 eV and a dipole correction. Each gas is one molecule in a box, at the same cutoff. The PAW datasets are VASP's Br_GW, Cl_h, H_GW and Si, whose projectors are applied in real space on slabs. Structures were converged on r²SCAN+rVV10's own forces, to 0.03 eV/Å unless a doubt says otherwise, by our optimiser, in which a learned potential only chooses the next point. Each energy is then a single point from a fresh start, with its total moment held at a whole number. Where a closed shell on a slab had orbitals that polarise easily, or a narrow gap, a start with opposed moments was tried too, and a triplet if that won, if the gap was narrow or, in r²SCAN+rVV10, if one atom had filled and empty levels close together. A molecule with a small gap was tried at other total moments. Other methods began from r²SCAN+rVV10's moments, and on a slab kept an open shell's total. The lowest state is given, and that search can miss a lower one. The values in HSE06-D3(BJ), rev-vdW-DF2 and RPBE are such single points on r²SCAN+rVV10's structures, and not those methods' own minima or saddles. RPBE has no dispersion term, so can put a state that dispersion binds, as it does a large adsorbed molecule, far too high. Short launches in RPBE start each run, seed its spins, and print the charges of r²SCAN+rVV10's orbitals, which they then hold still. Their energies and forces, of which VASP can warn, aren't used.", "search": "Paths were searched with the potential PET-MAD (PET-MAD-S 1.6, learned from r²SCAN without spin), with D3(BJ) added. From 3 choices of reacting atoms it relaxed 95 poses with the bonds half made, tried to climb from 3 of them to saddles, and drove the bonds from 10 other starts, and found 12 paths, repeats included. One of the lowest paths was then tried in DFT. Each saddle has a negative curvature in DFT, and was followed down on both sides. A lower path, or another reaction altogether, may exist.", "clusters": "A value “on a cluster” is the slab's in HSE06-D3(BJ), plus the named method's less HSE06-D3(BJ)'s on H13BrSi9, which is cut from each structure around the reacting atoms, with H on its 12 cut bonds. A gas is its own cluster. Those runs are PySCF's, all-electron and scalar-relativistic (X2C), with density fitting and no counterpoise correction. The functionals are in x2c-TZVPPall with added diffuse functions, and the VV10 and rVV10 terms are evaluated on densities that were converged without them. Whatever the cluster leaves out, such as most of a molecule's binding by dispersion, stays the hybrid's. As a test of the cut, the change from r²SCAN+rVV10 to HSE06-D3(BJ) in the barrier differs by 0.02 eV between cluster and slab, or 1% of that value. In six other cases, ωB97M-V's values on a cluster lay a mean 0.07 eV (6%) from its values on the whole slab in our DFT code, mostly binding more, and 0.19 eV (25%) for one adsorption.", "zero_point_terms": "They are harmonic, from the vibrations of 8 atoms at and around the reacting bonds, with all the others held. Each is for r²SCAN+rVV10's own states, and needn't suit a method whose value is between others. DFT's are from central differences of 0.03 Å, which soften the turning of an X–H, so that a free H₂'s or HF's reads up to about 200i cm⁻¹. "}, "known_errors": ["This sort of step missed our check against measurements. Against 6 measured barriers to the desorption of H₂ from Si, Ge and diamond, and of HCl and HBr from Ge, with zero-point terms added and the lowest of our mechanisms for each, r²SCAN+rVV10 was off by 0.33 eV on average (15% of their mean size), and too high in 4. On the same structures the error was 0.34 eV (15%) in HSE06-D3(BJ), 0.43 eV (19%) in rev-vdW-DF2, 0.49 eV (21%) in RPBE. Of 8 differences over 0.3 eV between those cases, r²SCAN+rVV10 had the right sign in 8, and was off by 0.63 eV (39%) on average. Most of the references rest on desorption peaks with an assumed prefactor, and are uncertain by about 15%. The largest misses, on diamond, are each for one mechanism. These checks, and any counts of repeated searches, are from calculations in our DFT code, another code. On our DFT code's structures for 81 cases, VASP's barriers and energies differed from that code's by a mean 0.016 eV in r²SCAN+rVV10 (1.4% of their mean size), by 0.009 eV or less in HSE06-D3(BJ) and RPBE (under 1%), and by 0.031 eV in rev-vdW-DF2 (3%). In the 38 quickest of 64 cases that were repeated whole, r²SCAN+rVV10's values differed by a median 0.013 eV (1%). But three of those searches ended with another path or site, and had values up to fourfold, or 1.5 eV, apart.", "In 94 random steps of this kind, a second search with two to four times the tries found a path more than 0.1 eV lower, or one with no barrier, in 6, where barriers averaged 1.0 eV. Six slower ones hadn't ended, and neither search can find a mechanism that wasn't among its routes.", "In our DFT code, a finer k-mesh moved barriers and reaction energies by under 0.01 eV on average (under 1%), and by 0.17 eV at most.", "Energies are electronic ones, extrapolated to no smearing, with no zero-point, thermal or entropy terms and no spin–orbit coupling. They hold for this slab and coverage, and the slab's size wasn't varied for this case."], "doubts": ["Some of these results are doubtful; see the notes after them."], "reacting_bonds": {"site_and_mechanism": "the two groups join and leave", "bonds_to_form": ["Br160–H159"], "bonds_to_break": ["Si12–H159"], "pairs_that_the_search_drew_together": ["Si12–Br160"], "bonds_free_to_break_or_stay": ["Si11–Br160"]}, "outcome": "One saddle was found on the path. The path's largest rise is from the surface before the step to the products apart.", "values": [{"quantity": "barrier", "definition": "The energy of the saddle less that of the surface before the step.", "eV": {"r²SCAN+rVV10": 2.6, "HSE06-D3(BJ)": 2.52, "rev-vdW-DF2": 2.32, "RPBE": 2.35, "ωB97M-V on a cluster": 2.58}, "agreement": "The slab's 3 methods with dispersion span 0.28 eV, or 11% of r²SCAN+rVV10's value.", "zero_point_term_to_add_eV": {"r²SCAN+rVV10": -0.05}}, {"quantity": "reverse barrier", "definition": "The energy of the saddle less that of the path's end.", "eV": {"r²SCAN+rVV10": 0.13, "HSE06-D3(BJ)": 0.13, "rev-vdW-DF2": 0.15, "RPBE": 0.1, "ωB97M-V on a cluster": 0.12}, "agreement": "The slab's 3 methods with dispersion span 0.02 eV, or 15% of r²SCAN+rVV10's value.", "zero_point_term_to_add_eV": {"r²SCAN+rVV10": -0.01}}, {"quantity": "largest rise", "definition": "Each method's own largest rise from one state to a later one, between the reactants and the products, among the states that it calculated. In r²SCAN+rVV10 it's from the surface before the step to the products apart.", "eV": {"r²SCAN+rVV10": 3.11, "HSE06-D3(BJ)": 3.11, "rev-vdW-DF2": 2.87, "RPBE": 2.39, "ωB97M-V on a cluster": 3.17}, "agreement": "The slab's 3 methods with dispersion span 0.24 eV, or 8% of r²SCAN+rVV10's value.", "zero_point_term_to_add_eV": {"r²SCAN+rVV10": -0.09}}, {"quantity": "reaction energy", "definition": "The energy of the products apart less that of the surface before the step. It's negative where the step releases energy. The surface after is the lowest of 3 relaxed forms.", "eV": {"r²SCAN+rVV10": 3.11, "HSE06-D3(BJ)": 3.11, "rev-vdW-DF2": 2.87, "RPBE": 2.39, "ωB97M-V on a cluster": 3.17}, "agreement": "The slab's 3 methods with dispersion agree on the sign, and span 0.24 eV, or 8% of r²SCAN+rVV10's value. RPBE, without dispersion, has the same sign as r²SCAN+rVV10.", "zero_point_term_to_add_eV": {"r²SCAN+rVV10": -0.09}}, {"quantity": "reaction energy before anything leaves", "definition": "The energy of the path's end less that of the surface before the step.", "eV": {"r²SCAN+rVV10": 2.46, "HSE06-D3(BJ)": 2.39, "rev-vdW-DF2": 2.17, "RPBE": 2.25, "ωB97M-V on a cluster": 2.46}, "agreement": "The slab's 3 methods with dispersion agree on the sign, and span 0.29 eV, or 12% of r²SCAN+rVV10's value. RPBE, without dispersion, has the same sign as r²SCAN+rVV10.", "zero_point_term_to_add_eV": {"r²SCAN+rVV10": -0.05}}, {"quantity": "desorption energy of what leaves", "definition": "The energy of the products apart less that of the path's end. It includes the surface's relaxation afterwards, and no barrier to it was searched for.", "eV": {"r²SCAN+rVV10": 0.65, "HSE06-D3(BJ)": 0.72, "rev-vdW-DF2": 0.7, "RPBE": 0.14, "ωB97M-V on a cluster": 0.71}, "agreement": "The slab's 3 methods with dispersion agree on the sign, and span 0.07 eV, or 11% of r²SCAN+rVV10's value. RPBE, without dispersion, has the same sign as r²SCAN+rVV10.", "zero_point_term_to_add_eV": {"r²SCAN+rVV10": -0.04}}], "rate_constants": {"about": "log₁₀ of rates in s⁻¹ over one saddle at one site, by harmonic transition-state theory. Each takes its method's energies, and r²SCAN+rVV10's quantum vibrations of the atoms that the zero-point terms cover, with those under 50 cm⁻¹ raised to that. The spread is that of the methods with dispersion. It isn't the whole error, since tunnelling, other paths, anharmonic motion and the other atoms' entropy are left out. None is given where a barrier is too low for the theory, or from a molecule that the method binds by under 3kT. They haven't been checked against measurements, and aren't rates of growth or etching.", "tables": [{"of": "From the surface before the step over the saddle. The products lie above this saddle, so the whole step can be far slower.", "rates": [{"celsius": 400, "log10_per_second": {"r²SCAN+rVV10": -5.4, "HSE06-D3(BJ)": -4.8, "rev-vdW-DF2": -3.3, "RPBE": -3.5, "ωB97M-V on a cluster": -5.3}, "spread_in_decades": 2.1}, {"celsius": 600, "log10_per_second": {"r²SCAN+rVV10": -0.9, "HSE06-D3(BJ)": -0.5, "rev-vdW-DF2": 0.6, "RPBE": 0.5, "ωB97M-V on a cluster": -0.9}, "spread_in_decades": 1.5}, {"celsius": 800, "log10_per_second": {"r²SCAN+rVV10": 1.9, "HSE06-D3(BJ)": 2.2, "rev-vdW-DF2": 3.1, "RPBE": 3.0, "ωB97M-V on a cluster": 1.9}, "spread_in_decades": 1.2}, {"celsius": 1000, "log10_per_second": {"r²SCAN+rVV10": 3.8, "HSE06-D3(BJ)": 4.1, "rev-vdW-DF2": 4.9, "RPBE": 4.8, "ωB97M-V on a cluster": 3.8}, "spread_in_decades": 1.1}]}, {"of": "Backwards from the path's end over the saddle. The molecule can desorb instead, so this doesn't rank gases by how readily they react.", "rates": [{"celsius": 400, "log10_per_second": {"r²SCAN+rVV10": null, "HSE06-D3(BJ)": null, "rev-vdW-DF2": 12.1, "RPBE": null, "ωB97M-V on a cluster": null}}]}]}, "notes": ["HSE06-D3(BJ)'s exact exchange is on VASP's coarser grid (PRECFOCK = Fast). "], "states": {"about": "All of these are r²SCAN+rVV10's, unless a key names another method. An atom's number is its place in the cell, and a bonded neighbour is any atom within about 1.3 times the sum of the covalent radii, which at a saddle can be a mere contact. Energies count from the surface before the step, with any arriving gas far away. An imaginary wavenumber is from DFT's curvature along a direction that the optimiser's model gave, so its size is roughly a lower limit. Stiff vibrations are the harmonic ones above 1300 cm⁻¹, of the atoms around the reacting bonds alone. A slab's gap and edges are those of the whole thin slab at its k-points, surface states and underside included, so they aren't the material's own. Those points omit Γ, so they can overstate even the slab's gap, and serve only to compare states. Where a molecule has no bound empty level, its LUMO is a state of its box. The dipole is the whole cell's, and is positive where its positive end is on top. Bader's charges are left out where their basins were doubtful, and on a slab with covalent bonds between like atoms, where their signs can mislead. Hirshfeld's are on another scale, and are usually several times smaller. ", "in_order": [{"state": "the surface before the step", "is": "a minimum", "energy_eV": 0.0, "lengths_Å": {"Br160–H159": 3.78, "Si12–H159": 1.49, "Si12–Br160": 3.81, "Si11–Br160": 2.23}, "stiff_vibrations_per_cm": [2188], "bonded_neighbours_Å": {"Si11": "Br160 2.23, Si23 2.36, Si27 2.36, Si12 2.41", "Si12": "H159 1.49, Si24 2.35, Si28 2.35, Si11 2.41", "H159": "Si12 1.49", "Br160": "Si11 2.23"}, "hirshfeld_charges_e": {"Si11": 0.08, "Si12": 0.07, "H159": -0.06, "Br160": -0.07}, "gap_eV": {"r²SCAN+rVV10": 1.84, "HSE06-D3(BJ)": 2.29}, "band_edges_from_the_vacuum_eV": {"r²SCAN+rVV10": {"highest_filled": -6.32, "lowest_empty": -4.47}, "HSE06-D3(BJ)": {"highest_filled": -6.65, "lowest_empty": -4.36}}, "dipole_e_Å": -1.1}, {"state": "the path's start", "is": "a minimum", "energy_eV": 0.0, "lengths_Å": {"Br160–H159": 3.76, "Si12–H159": 1.49, "Si12–Br160": 3.8, "Si11–Br160": 2.23}}, {"state": "the saddle", "is": "a saddle", "energy_eV": 2.6, "lengths_Å": {"Br160–H159": 1.43, "Si12–H159": 3.38, "Si12–Br160": 3.9, "Si11–Br160": 2.68}, "angles_deg": {"Si12–H159–Br160": 100, "Si11–Br160–H159": 89}, "stiff_vibrations_per_cm": [2529], "bonded_neighbours_Å": {"Si11": "Si27 2.35, Si23 2.35, Si12 2.37, Br160 2.68", "Si12": "Si11 2.37, Si28 2.39, Si24 2.39", "H159": "Br160 1.43", "Br160": "H159 1.43, Si11 2.68"}, "hirshfeld_charges_e": {"Si11": 0.08, "Si12": -0.1, "H159": 0.11, "Br160": 0.15}, "gap_eV": {"r²SCAN+rVV10": 1.46, "HSE06-D3(BJ)": 1.86}, "dipole_e_Å": -0.78}, {"state": "the path's end", "is": "a minimum", "energy_eV": 2.46, "lengths_Å": {"Br160–H159": 1.5, "Si12–H159": 4.18, "Si12–Br160": 3.9, "Si11–Br160": 2.56}, "stiff_vibrations_per_cm": [1819], "bonded_neighbours_Å": {"Si11": "Si27 2.35, Si23 2.36, Si12 2.38, Br160 2.56", "Si12": "Si11 2.38, Si28 2.39, Si24 2.39", "H159": "Br160 1.50", "Br160": "H159 1.50, Si11 2.56"}, "hirshfeld_charges_e": {"Si11": 0.07, "Si12": -0.09, "H159": 0.06, "Br160": 0.13}, "gap_eV": {"r²SCAN+rVV10": 1.42, "HSE06-D3(BJ)": 1.81}, "dipole_e_Å": -0.85}, {"state": "the surface after the step", "is": "a minimum", "bonded_neighbours_Å": {"Si11": "Si12 2.30, Si27 2.38, Si23 2.38", "Si12": "Si11 2.30, Si24 2.33, Si28 2.33"}, "hirshfeld_charges_e": {"Si11": -0.05, "Si12": 0.11}, "gap_eV": {"r²SCAN+rVV10": 1.16, "HSE06-D3(BJ)": 1.55}, "band_edges_from_the_vacuum_eV": {"r²SCAN+rVV10": {"highest_filled": -6.06, "lowest_empty": -4.9}, "HSE06-D3(BJ)": {"highest_filled": -6.3, "lowest_empty": -4.75}}, "dipole_e_Å": -1.1}, {"state": "the leaving gas", "is": "a molecule of HBr", "lengths_Å": {"Br160–H159": 1.42}, "stiff_vibrations_per_cm": [2650], "bonded_neighbours_Å": {"H159": "Br160 1.42", "Br160": "H159 1.42"}, "hirshfeld_charges_e": {"H159": 0.09, "Br160": -0.09}, "homo_lumo_gap_eV": {"r²SCAN+rVV10": 6.77, "HSE06-D3(BJ)": 7.31}}]}, "structures": {"about": "Positions in Å of the reacting groups and the atoms that hold them, with the vacuum along +z. The slab is periodic in its plane, so two bonded atoms may be printed a cell apart. The minima and saddles are r²SCAN+rVV10's.", "the path's start": "Si11 8.42 7.69 14.97; Si12 10.83 7.69 14.99; Si23 7.79 5.77 13.76; Si24 11.43 5.78 13.76; Si27 7.79 9.61 13.76; Si28 11.43 9.60 13.76; H159 11.34 7.69 16.39; Br160 7.64 7.69 17.06", "the saddle": "Si11 8.69 7.69 14.72; Si12 11.00 7.69 15.29; Si23 7.79 5.75 13.75; Si24 11.41 5.86 13.81; Si27 7.80 9.62 13.74; Si28 11.41 9.51 13.80; H159 8.70 8.44 17.64; Br160 7.57 7.70 17.16", "the path's end": "Si11 8.70 7.69 14.77; Si12 11.03 7.69 15.30; Si23 7.81 5.77 13.75; Si24 11.42 5.87 13.80; Si27 7.81 9.60 13.70; Si28 11.43 9.50 13.80; H159 7.61 9.36 17.04; Br160 7.54 7.87 17.05"}, "notes_on_the_results": {"doubts": ["At the saddle none of the step's own bonds is clearly forming or breaking: each is either well beyond a bond's length or little changed by the unstable mode, in which H159 moves most. So it's either a very loose saddle or that of another motion on the way, such as a group's turning. Values that rest on it are this path's, and a better path may lie lower."]}, "run_times": ["relaxations with the learned potential PET-MAD and D3(BJ) (160 atoms): 42 s on 8 vCPUs (AMD EPYC).", "search for the step's paths with the learned potential PET-MAD and D3(BJ) (160 atoms): 4,359 s on 16 vCPUs (AMD EPYC).", "single points of a molecule or a capped cluster in HSE06-D3(BJ), ωB97M-V, r²SCAN+rVV10, in a triple-zeta basis, in PySCF, 3 runs (23 atoms): 166 to 267 s each on 16 vCPUs (AMD EPYC, Intel Xeon).", "single points of a molecule or a capped cluster in HSE06-D3(BJ), ωB97M-V, r²SCAN+rVV10, in a triple-zeta basis, in PySCF, 2 runs (2 to 21 atoms): 10 to 251 s each on 8 vCPUs (AMD EPYC)."]}